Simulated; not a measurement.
{"formula": "CsAgBr2", "space_group": "Cmcm", "property": "surface energy and band edges", "of": {"face": "(0 0 1)", "termination": "CsAgBr2, with CsAgBr2 at 2.92 Å beneath it as cut"}, "method": {"name": "r²SCAN+rVV10 on a slab, with HSE06 for the band edges that are marked so", "program": "dft", "known_error": "In our tests on ten faces, ionisation energies were on average 0.4 eV off in HSE06 and 0.8 in r²SCAN, and up to 1.1 and 1.7 too low (MgO), and seven faces' affinities 0.3 and 0.4 eV off on average, and up to 0.9 and 1.2; the surface energy is untested."}, "notes": ["The cut breaks 8.8 Cs–Br (3.72 Å) and 4.4 Ag–Br (2.96 Å) bonds per nm², for the two new faces together.", "The slab is bare and stoichiometric. A learned potential (PET-OMat) chose its cut and starting positions, from which r²SCAN+rVV10 relaxed it, with its middle held. A reconstruction may have been missed.", "The remaining notes are on the crystal's structure and ground state.", "r²SCAN+rVV10 puts Cu's and Ag's filled d levels too high, so such a compound's gap is typically 1 to 2 eV too narrow, and can close."], "values": {"surface_energy_J_per_m2": 0.24, "ionisation_energy_eV": 5.36, "electron_affinity_eV": 2.84, "ionisation_energy_hse06_eV": 5.91, "electron_affinity_hse06_eV": 2.59, "gap_at_face_eV": 2.52, "tensile_surface_stress_averaged_over_directions_N_per_m": 0.4, "outer_atoms_move_out_from_slab_middle_A": {"Cs": -0.14, "Ag": -0.11, "Br": {"least": -0.06, "greatest": 0.21}}}, "structure": {"cell": {"a": 4.55, "b": 19.897, "c": 5.836}, "sites": [["Cs", "4c", 0, 0.0842, 0.25], ["Ag", "4c", 0, 0.2999, 0.25], ["Br", "4c", 0, 0.4324, 0.25], ["Br", "4c", 0, 0.7239, 0.25]], "relaxed_in": "r²SCAN+rVV10", "starting_structure": "a measured one from the Crystallography Open Database", "slab": {"atoms": 32, "thickness_A": 23.3, "surface_cell": {"a": 4.55, "b": 10.21, "gamma": 102.9}}}, "ground_state": {"method": "r²SCAN+rVV10", "program": "dft", "energy_above_hull_meV_per_atom": 0, "magnetic_order": "none"}, "run_times": {"this_property": ["The learned potential PET-OMat, first guess at the structure, which DFT may not use (8 atoms): 8 s on 4 vCPUs (AMD EPYC).", "The learned potential PET-OMat, screening and relaxations of candidate slabs, 3 runs (at most 128 atoms): from 22 s (1 face) to 3.7 min (15 faces) on 16 vCPUs (Intel Xeon), summing to 4.7 min.", "r²SCAN+rVV10 relaxation in a fixed cell, 8 runs (cell with vacuum): from 10 s (16 atoms, 12 k-points, 4 steps) to 49 s (32 atoms, 8 k-points, 8 steps) on 16 vCPUs (AMD EPYC), summing to 3.8 min.", "r²SCAN+rVV10 single point, 5 runs: from 8 s (8 atoms, 60 k-points) to 22 s (16 atoms, 20 k-points, cell with vacuum) on 4 vCPUs (AMD EPYC), summing to 59 s.", "r²SCAN+rVV10 single point, 10 runs (cell with vacuum): from 10 s (24 atoms, 9 k-points) to 25 s (32 atoms, 10 k-points) on 16 vCPUs (AMD EPYC), summing to 2.7 min.", "r²SCAN+rVV10 single point with band energies, 4 runs (cell with vacuum): from 29 s (24 atoms, 20 k-points, bands at 28 k-points) to 48 s (32 atoms, 10 k-points, bands at 18 k-points) on 16 vCPUs (AMD EPYC), summing to 2.7 min.", "r²SCAN+rVV10 single point with band energies (8 atoms, 36 k-points, bands at 1 k-point): 8 s on 4 vCPUs (AMD EPYC).", "HSE06 single point with band energies (8 atoms, 36 k-points, bands at 1 k-point): 13 s on 16 vCPUs (AMD EPYC).", "HSE06 single point, 4 runs (9 k-points, cell with vacuum): from 17 s (16 atoms) to 67 s (24 atoms) on 16 vCPUs (AMD EPYC), summing to 3.1 min.", "Together these used 4.7 vCPU-hours.", "These runs were for 4 cuts of its faces together."]}}